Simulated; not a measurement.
{"formula": "Cu2FeCl6", "space_group": "Ima2", "property": "electric field gradients and quadrupole couplings", "method": {"name": "r²SCAN+U+rVV10 (U = 3 eV on Cu and 2.5 eV on Fe)", "program": "dft", "known_error": "In our tests on 74 crystals, none a known magnet or with a U, 83 quadrupole couplings lay typically 10% from the measured ones, but small ones can be far off, and in four salts with nearly degenerate d orbitals Fe's Mössbauer splittings were mostly 1.6 to 3 times too large."}, "notes": ["The gradients are for atoms at rest. Vzz is the tensor's principal value of largest size. A coupling is the size of eQVzz/h, for the isotope's tabulated quadrupole moment Q (Stone, IAEA, INDC(NDS)-0833, 2021). A site's number counts its element's sites in the structure's order.", "The gradients are those of the magnetic state, whose order, uneven filling of the orbitals or slight distortion can give a site a gradient or an asymmetry that the structure's symmetry forbids. Where it makes a site's atoms differ, the largest is given. An NQR line leaves out the hyperfine field of that order, which would split it.", "The remaining notes are on the crystal's structure and ground state.", "In our tests on five chlorides and bromides, the gap in r²SCAN with a U was up to 1.5 eV too narrow.", "r²SCAN+U+rVV10 can choose the wrong magnetic order, or give one to a crystal that really has none.", "Where Cu is beyond divalent, the gap and the moments can be false: r²SCAN with a U gave both to LaCuO₃, whose films are paramagnetic metals (Wang et al., arXiv:2504.07369, 2025)."], "caution": "Some of these results are doubtful; see the notes after them.", "values": {"sites": {"Cu1": {"Vzz_1e21_V_per_m2": 8.13, "asymmetry": 0.17, "Vzz_axis": "towards a neighbouring Cl", "isotope": "63Cu", "quadrupole_coupling_size_MHz": 43.2, "highest_NQR_line_MHz": 21.7}, "Cu2": {"Vzz_1e21_V_per_m2": 8.36, "asymmetry": 0.47, "Vzz_axis": "along b", "isotope": "63Cu", "quadrupole_coupling_size_MHz": 44.4, "highest_NQR_line_MHz": 23.0}, "Fe": {"Vzz_1e21_V_per_m2": 3.53, "asymmetry": 0.04}, "Cl1": {"Vzz_1e21_V_per_m2": -13.2, "asymmetry": 0.71, "isotope": "35Cl", "quadrupole_coupling_size_MHz": 26.0, "highest_NQR_line_MHz": 14.1}, "Cl2": {"Vzz_1e21_V_per_m2": -14.3, "asymmetry": 0.41, "isotope": "35Cl", "quadrupole_coupling_size_MHz": 28.3, "highest_NQR_line_MHz": 14.6}, "Cl3": {"Vzz_1e21_V_per_m2": 10.8, "asymmetry": 0.75, "isotope": "35Cl", "quadrupole_coupling_size_MHz": 21.4, "highest_NQR_line_MHz": 11.6}, "Cl4": {"Vzz_1e21_V_per_m2": 10.3, "asymmetry": 0.86, "isotope": "35Cl", "quadrupole_coupling_size_MHz": 20.4, "highest_NQR_line_MHz": 11.4}}}, "structure": {"cell": {"a": 12.207, "b": 5.9, "c": 11.967}, "sites": [["Cu", "4b", 0.25, 0.0376, 0], ["Cu", "4b", 0.25, 0.6167, 0.1044], ["Fe", "4a", 0, 0, 0.7942], ["Cl", "4b", 0.25, 0.246, 0.1515], ["Cl", "4b", 0.25, 0.7045, 0.9236], ["Cl", "8c", 0.0864, 0.748, 0.1855], ["Cl", "8c", 0.0978, 0.217, 0.9086]], "relaxed_in": "r²SCAN+U+rVV10 (U = 3 eV on Cu and 2.5 eV on Fe)", "starting_structure": "a calculated one from the Alexandria database"}, "ground_state": {"method": "r²SCAN+U+rVV10", "program": "dft", "energy_above_hull_meV_per_atom": 89, "magnetic_order": "antiferromagnetic"}, "notes_on_the_results": {"notes": ["By Löwdin's projections, Cu1's d orbitals hold 9.55 electrons, and dxy + dx²−y² − (dxz + dyz)/2 − dz² is +0.40, with z along the axis of Vzz; Cu2's d orbitals hold 9.71 electrons, and dxy + dx²−y² − (dxz + dyz)/2 − dz² is +0.18, with z along the axis of Vzz. These counts move charge from anions to cations, so they compare only between sites with like neighbours, and to about 0.03 electron. A positive imbalance makes Vzz more positive, but uneven p orbitals, which aren't counted, often outweigh it.", "Where the asymmetry is near 1, Vzz's sign and axis say little.", "The remaining notes are on the crystal's structure and ground state.", "The crystal's relaxation began in space group C2/c with 18 atoms in the primitive cell, and didn't keep that symmetry.", "The electrons with a U may settle in several states, and this is the lowest that a search found in this cell."]}, "run_times": {"this_property": ["r²SCAN+U+rVV10 single point with electric field gradients (36 atoms, 48 k-points, spin-polarised): 14 min on 16 vCPUs (Intel Xeon).", "r²SCAN+U+rVV10 single point (36 atoms, 48 k-points, spin-polarised): 3.1 min on 16 vCPUs (AMD EPYC).", "Together these used 4.6 vCPU-hours."]}}